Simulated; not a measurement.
{"formula": "TiPd2Pt", "space_group": "Cmcm", "property": "electric field gradients and quadrupole couplings", "method": {"name": "r²SCAN", "program": "our DFT code", "known_error": "These runs use's own PAW data, which differ from the ground state's."}, "notes": ["The gradients are for atoms at rest. Vzz is the tensor's principal value of largest size. A coupling is the size of eQVzz/h, for the isotope's tabulated quadrupole moment Q (Stone, IAEA, INDC(NDS)-0833, 2021).", "Spin–orbit coupling is left out, which can move the gradients at and beside Pt. In our tests it moved some heavy elements' by next to nothing, and Bi's in Bi₂Se₃ by over half.", "We haven't compared a gradient at Pt with measurement, so the known error doesn't cover it."], "caution": "Some of these results are doubtful; see the notes after them.", "values": {"sites": {"Ti": {"Vzz_1e21_V_per_m2": -1.96, "asymmetry": 0.07, "isotope": "49Ti", "quadrupole_coupling_size_MHz": 11.7, "highest_NQR_line_MHz": 2.51}, "Pd": {"Vzz_1e21_V_per_m2": 5.08, "asymmetry": 0.1, "isotope": "105Pd", "quadrupole_coupling_size_MHz": 81.0, "highest_NQR_line_MHz": 24.3}, "Pt": {"Vzz_1e21_V_per_m2": 14.2, "asymmetry": 0.04, "Vzz_axis": "along a (towards a neighbouring Ti)"}}}, "structure": {"cell": {"a": 5.505, "b": 9.643, "c": 4.48}, "sites": [["Ti", "4c", 0, 0.1712, 0.25], ["Pd", "8g", 0.2486, 0.9188, 0.25], ["Pt", "4c", 0, 0.6695, 0.25]], "relaxed_in": "r²SCAN", "starting_structure": "a calculated one from the Alexandria database"}, "ground_state": {"method": "r²SCAN", "program": "our DFT code", "energy_above_hull_meV_per_atom": 16, "magnetic_order": "none"}, "notes_on_the_results": {"notes": ["By Löwdin's projections in our DFT code, Pt's d orbitals hold 9.01 electrons, and dxy + dx²−y² − (dxz + dyz)/2 − dz² is +0.01, with z along the axis of Vzz. These counts move charge from anions to cations, so they compare only between sites with like neighbours, and to about 0.03 electron. A positive imbalance makes Vzz more positive, but uneven p orbitals, which aren't counted, often outweigh it.", "The gradient at Pd and Pt is what is left of large parts that cancel. In our repeats of gradients over 0.3 × 10²¹ V/m² that passed our other checks, our DFT code's and VASP's sizes differed by over a quarter at 3 of 36 sites of Pd.", "At Ti and Pd, a coarser mesh of k-points may change the gradient by up to a quarter, or by 0.04 × 10²¹ V/m² where it is small.", "The remaining notes are on the crystal's structure and ground state.", "Learned potentials relaxed some other structures of this formula and put them higher, and DFT didn't calculate them, so one may still be lower."]}, "run_times": {"this_property": ["Our DFT code, r²SCAN single point with electric field gradients (8 atoms, 3,240 k-points): 3.3 min on 4 vCPUs (Intel Xeon).", "Our DFT code, r²SCAN single point with electric field gradients on a coarser k-mesh as a check (8 atoms, 1,536 k-points): 92 s on 4 vCPUs (Intel Xeon).", "Our DFT code, r²SCAN single point (8 atoms, 768 k-points): 48 s on 4 vCPUs (Intel Xeon).", "Together these used 23 vCPU-minutes."]}}